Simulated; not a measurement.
{"formula": "TiRhCu", "space_group": "Pnma", "property": "optical response and colour of a metal", "method": {"name": "r²SCAN", "program": "dft", "known_error": "In our tests on 21 metals, its reflectance near 633 nm missed the measured one by 4 percentage points in the median, but by 19 to 28 in copper, TiN and AuAl₂, and in an earlier test by 38 in VN."}, "notes": ["The spectrum is that of independent particles, without local fields or spin–orbit coupling. The free electrons' damping isn't calculated, but taken as 0.1 eV. The transitions between bands are smeared by 0.1 eV, and their lifetimes, which would smooth peaks and dips, are left out.", "A reflectance is a flat surface's at normal incidence, and the colour is that of its mirror reflection in daylight. They and ε are means over polarisations. The film is free-standing and has that mean ε, and the sunlight is AM1.5G. The sphere is far smaller than the wavelength, and a value for a range is a mean over photon energy. The dip is the lowest clear local minimum from 390 to 750 nm, and its place is only rough.", "r²SCAN puts the filled d bands of Cu too high, so any transitions from them begin too low, in a true metal by some tenths of an eV.", "The lowest plasmon is taken as the first energy at which ε₁ rises through zero with an ε₂ under 2, or under 5 if that zero is sharp. The strongest peak of energy loss can lie far higher. Over 8 eV ε₁ often grazes zero, so the plasmon can be many eV wide, and another zero could have counted. Its energy hasn't been tested against measurement."], "values": {"unscreened_plasma_energy_of_free_electrons_eV": 3.15, "least_unscreened_plasma_energy_over_polarisations_eV": 2.9, "polarisation_of_plasmon_and_onset": "along b", "lowest_plasmon_eV": 13.07, "interband_onset_eV": null, "reflectance_percent": {"450 nm": 51, "550 nm": 54, "633 nm": 53, "650 nm": 53}, "permittivity_at_633_nm": {"ε1": 7.8, "ε2": 25}, "dip_in_reflectance": {"wavelength_nm": 440, "reflectance_percent": 51}, "interband_ε2": {"0.5 eV": 62, "0.75 eV": 43, "1 eV": 41, "1.25 eV": 34, "1.5 eV": 26, "2 eV": 25, "3 eV": 21, "5 eV": 9.6}, "colour_CIELAB": {"L*": 78, "a*": -1, "b*": 2, "C*": 2}, "sunlight_absorbed_by_an_opaque_piece_percent": 43, "daylight_through_a_10_nm_film_percent": 18, "width_of_hyperbolic_range_eV": 0.0, "absorption_of_a_small_sphere_in_water_um2_per_um3": {"400 to 700 nm": 11, "700 to 1350 nm": 4.6}, "mean_interband_ε2_from_800_to_2500_nm": 40}, "structure": {"cell": {"a": 5.169, "b": 4.077, "c": 7.837}, "sites": [["Ti", "4c", 0.1696, 0.25, 0.0936], ["Rh", "4c", 0.1761, 0.25, 0.4217], ["Cu", "4c", 0.0783, 0.25, 0.7533]], "relaxed_in": "r²SCAN", "starting_structure": "a calculated one from the Alexandria database"}, "ground_state": {"method": "r²SCAN", "program": "dft", "energy_above_hull_meV_per_atom": 34, "magnetic_order": "none"}, "notes_on_the_results": {"notes": ["The free electrons' plasma energy is 3.15 eV (3.2 along a, 3.3 along b and 2.9 along c). The plasmon is given for light polarised along b, where the crystal conducts best. That polarisation's ε₁ first rises through zero at 0.93 eV, but with an ε₂ of 29 that is too damped to count as a plasmon. The lowest zero that is sharp, or has little loss, is the plasmon at 13.07 eV.", "For light polarised along b, the ε₂ of the transitions between bands is already over 1 at 0.3 eV, the lowest energy that is looked at, so no onset is given. A clear window, in which it stays under 1 just above the plasmon, is looked for only where the plasmon lies under 5 eV.", "The absorption of a small sphere of it in water has no strong, clear peak between 0.5 and 5 eV, but rises to 50 μm² per μm³ by 5 eV. The sphere's plasmon needs ε₁ near −3.5 and a small ε₂.", "From 3.22 eV to 3.79 eV, ε₁ is negative for one polarisation and positive for another, and that is the widest of several such stretches. But to count as hyperbolic it has to be larger in size than ε₂ in both, and no such range is 0.05 eV wide. Within that stretch it comes nearest at 3.62 eV, where ε is −2.9 + 23i along a, 0.74 + 20i along b and 2.5 + 20i along c."]}, "run_times": {"this_property": ["r²SCAN single point with independent-particle optics (12 atoms, 336 k-points, 168-point k-mesh for the optics, 192 bands, k·p interpolation between the k-points): 3.8 min on 4 vCPUs (Intel Xeon)."]}}